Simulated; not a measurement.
{"formula": "C10H16ClN", "space_group": "P2_1", "property": "band gap under pressure", "method": {"name": "r²SCAN+rVV10, from cells of slightly less and more volume with the shape and atoms relaxed, at 0 K", "program": "dft", "known_error": "In our tests of r²SCAN on nine mostly stiff crystals without moments, the gap's dE/d ln V was on average 1.0 eV from the measured one and its dE/dP 7 meV per GPa, though a soft crystal's error per GPa can be many times that."}, "notes": ["Its molecules, chains or layers are only weakly bound to one another, so the modulus, and any slope per GPa, is rough.", "The remaining notes are on the crystal's structure and ground state.", "In a crystal of molecules, the gap in r²SCAN+rVV10 was typically 35 to 45% narrower than by G₀W₀ in our tests."], "values": {"gap_slope_with_pressure_meV_per_GPa": -133, "gap_slope_with_log_volume_eV": 1.33, "least_direct_gap_slope_with_log_volume_eV": 1.33, "hydrostatic_bulk_modulus_GPa": 10.0}, "structure": {"cell": {"a": 6.986, "b": 7.232, "c": 10.694, "beta": 97.31}, "sites": [["C", "2a", 0.1029, 0, 0.0222], ["C", "2a", 0.1289, 0.9216, 0.253], ["C", "2a", 0.1577, 0.9758, 0.9028], ["C", "2a", 0.1903, 0.8974, 0.1244], ["C", "2a", 0.2494, 0.2524, 0.2924], ["C", "2a", 0.2601, 0.0536, 0.3374], ["C", "2a", 0.3003, 0.8483, 0.8834], ["C", "2a", 0.3098, 0.1487, 0.5675], ["C", "2a", 0.335, 0.7713, 0.1045], ["C", "2a", 0.3895, 0.7464, 0.985], ["H", "2a", -0.0191, 0.9743, 0.2448], ["H", "2a", -0.0102, 0.0979, 0.0362], ["H", "2a", 0.052, 0.0775, 0.4594], ["H", "2a", 0.0861, 0.056, 0.8247], ["H", "2a", 0.1043, 0.3074, 0.2949], ["H", "2a", 0.1315, 0.7873, 0.3008], ["H", "2a", 0.2049, 0.9009, 0.4933], ["H", "2a", 0.2663, 0.1042, 0.657], ["H", "2a", 0.2817, 0.2595, 0.1954], ["H", "2a", 0.2797, 0.2955, 0.5539], ["H", "2a", 0.3386, 0.8246, 0.7896], ["H", "2a", 0.3527, 0.3394, 0.3505], ["H", "2a", 0.4095, 0.0048, 0.347], ["H", "2a", 0.4028, 0.6888, 0.1829], ["H", "2a", 0.4629, 0.1221, 0.5657], ["H", "2a", 0.4996, 0.6454, 0.9711], ["N", "2a", 0.1975, 0.0401, 0.4662], ["Cl", "2a", 0.2355, 0.6414, 0.5579]], "relaxed_in": "r²SCAN+rVV10", "starting_structure": "a measured one from the Crystallography Open Database"}, "ground_state": {"method": "r²SCAN+rVV10", "program": "dft", "energy_above_hull_meV_per_atom": 108, "band_gap_eV": 4.66, "magnetic_order": "none"}, "notes_on_the_results": {"notes": ["With 2% less and more volume (steps of 0.02 in ln V), and the shape and atoms relaxed, the pressure changes by +0.22 and −0.18 GPa, which is a bulk modulus of 10.0 GPa. Each 1% of volume changes a by 0.32%, b by 0.34% and c by 0.32%, and the angles too.", "The r²SCAN+rVV10 gap changes by −27 meV when squeezed and by +26 meV when stretched, so dE/d ln V is 1.33 eV and dE/dP is −133.0 meV per GPa.", "The gap stays direct, so the least direct gap has nearly the same slope."]}, "run_times": {"this_property": ["r²SCAN+rVV10 relaxation in a fixed cell, 9 runs (56 atoms, 90 k-points): from 31 s (1 step) to 2.8 min (9 steps) on 16 vCPUs, summing to 15 min.", "r²SCAN+rVV10 single point with band energies, 3 runs (56 atoms, 24 k-points): from 25 s (bands at 39 k-points) to 33 s (bands at 42 k-points) on 16 vCPUs (Intel Xeon), summing to 89 s.", "Together these used 4.4 vCPU-hours."]}}